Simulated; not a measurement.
{"formula": "La12Ru2Pt5", "space_group": "C2/m", "property": "Bader charges", "method": {"name": "r²SCAN, with Bader's analysis of the density", "program": "our DFT code", "known_error": "In our tests on over 100 crystals, our DFT code's and VASP's mean charges of an element differed by 0.01 e in the median, and by about 0.3 e at most, in perchlorates, where our DFT code's match a calculation with all the electrons."}, "notes": ["Sites are numbered by element in the order of the structure's list, and are given only where an element's atoms differ by 0.05 e or more.", "A Bader charge is not an oxidation state: in a salt it's usually smaller, and in an alloy it also counts how the atoms share the space.", "Our own script averages the atoms' charges, and gives any maximum of the density on a bond between two like atoms of a non-metal or metalloid to those atoms.", "Electrons between the atoms, as in an electride, count as an atom's unless the density has a maximum there.", "The values leave out spin–orbit coupling."], "caution": "The crystal's structure or ground state is in some doubt; see the notes after the results.", "values": {"mean_charges_e": {"La": 1.18, "Ru": -1.71, "Pt": -2.14}, "charges_of_unlike_sites_e": {"La1": 1.04, "La2": 1.09, "La3": 1.32, "La4": 1.16, "Pt1": -2.24, "Pt2": -2.12, "Pt3": -2.11}, "mean_basin_volumes_Å3": {"La": 27.8, "Ru": 28.4, "Pt": 39.1}}, "structure": {"cell": {"a": 16.718, "b": 7.675, "c": 9.519, "beta": 106.26}, "sites": [["La", "4i", 0.0094, 0, 0.8045], ["La", "4i", 0.4977, 0, 0.2397], ["La", "8j", 0.1545, 0.2456, 0.57], ["La", "8j", 0.1697, 0.2666, 0.0922], ["Ru", "4g", 0, 0.2858, 0], ["Pt", "2c", 0, 0, 0.5], ["Pt", "4i", 0.3026, 0, 0.6408], ["Pt", "4i", 0.3105, 0, 0.1686]], "relaxed_in": "r²SCAN", "starting_structure": "a calculated one from the Alexandria database"}, "ground_state": {"method": "r²SCAN", "program": "our DFT code", "energy_above_hull_meV_per_atom": 48, "magnetic_order": "ferromagnetic", "kind_of_order_is_decided_in_this_method": false}, "notes_on_the_results": {"notes": ["The remaining notes are on the crystal's structure and ground state.", "The magnetic order is undecided, since a rougher run with opposed spins, which are slight within the atomic spheres, ended near or below parallel spins and wasn't followed up. DFT often gives a metal weak moments that the real one lacks, so this one's may not be real."]}, "run_times": {"this_property": ["Our DFT code, r²SCAN single point with Bader charges (19 atoms, 192 k-points, spin-polarised): 5.7 min on 16 vCPUs (Intel Xeon)."]}}